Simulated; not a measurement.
{"formula": "RbIn3Br4", "space_group": "Cmmm", "property": "spin–orbit splittings at the band edges", "method": {"name": "r²SCAN with spin–orbit coupling", "program": "dft", "known_error": "In our tests on 11 semiconductors with no atom heavier than tellurium, r²SCAN's split-off energies were typically 5% under the measured ones (in Carrier and Wei, arXiv:cond-mat/0403409), while its gaps are usually too narrow, and its spin splittings have had only one test against measurement (Sakano et al., arXiv:1205.3005)."}, "notes": ["The bands, and so the gap, were made self-consistent with spin–orbit coupling, with no atom moved.", "The crystal has an inversion, which with time reversal keeps every level twofold, so no band's spins are split.", "Coordinates of k are in the reciprocal axes of the conventional cell.", "The remaining notes are on the crystal's structure and ground state.", "The gap of a halide in r²SCAN+rVV10 is typically 25 to 35% too narrow, by our tests."], "values": {"r²SCAN_gap_without_the_coupling_eV": 1.7, "r²SCAN_gap_with_the_coupling_eV": 1.67, "valence_top_at": "zone-boundary point k = (0, 1, 0.5)", "conduction_bottom_at": "Γ", "valence_spin_splitting_meV": 0, "valence_spin_splitting_coefficient_α_eV_Å": 0, "conduction_spin_splitting_meV": 0, "conduction_spin_splitting_coefficient_α_eV_Å": 0}, "structure": {"cell": {"a": 9.369, "b": 13.258, "c": 4.695}, "sites": [["Rb", "2a", 0, 0, 0], ["In", "2b", 0.5, 0, 0], ["In", "4f", 0.25, 0.25, 0.5], ["Br", "4h", 0.2552, 0, 0.5], ["Br", "4i", 0, 0.2522, 0]], "relaxed_in": "r²SCAN+rVV10", "starting_structure": "a calculated one from the Alexandria database"}, "ground_state": {"method": "r²SCAN+rVV10", "program": "dft", "energy_above_hull_meV_per_atom": 72, "magnetic_order": "none"}, "notes_on_the_results": {"notes": ["Without the coupling, neither edge is a threefold level that lies clear of the other bands, so no split-off energy is given."]}, "run_times": {"this_property": ["r²SCAN single point, 2 runs (8 atoms): 8 s (32 k-points) and 19 s (120 k-points) on 4 vCPUs (Intel Xeon).", "r²SCAN single point with band energies, 2 runs (8 atoms, 32 k-points): 15 s (bands at 79 k-points) and 21 s (bands at 27 k-points) on 4 vCPUs (Intel Xeon).", "r²SCAN+SOC single point with band energies (8 atoms, 32 k-points, with a search for the band edges over many further k-points): 9 s on 16 vCPUs (Intel Xeon).", "Together these used 6.6 vCPU-minutes."]}}